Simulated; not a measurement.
{"formula": "SiO2", "space_group": "P4_32_12", "property": "surface energy and band edges", "of": {"face": "(1 0 0)", "termination": "O, with Si at 0.23 Å and O at 0.52 Å beneath it as cut"}, "method": {"name": "r²SCAN on a slab, with HSE06 for the band edges that are marked so", "program": "dft", "known_error": "In our tests on ten faces, ionisation energies were on average 0.4 eV off in HSE06 and 0.8 in r²SCAN, and up to 1.1 and 1.7 too low (MgO), and seven faces' affinities 0.3 and 0.4 eV off on average, and up to 0.9 and 1.2; the surface energy is untested."}, "notes": ["The band edges are the crystal's own, and leave out the face's states in the gap.", "The cut breaks 6.1 Si–O (1.61 Å) bonds per nm², for the two new faces together.", "The slab is bare and stoichiometric. A learned potential (PET-OMat) chose its cut and starting positions, from which r²SCAN relaxed it, with its middle held. A reconstruction may have been missed.", "The remaining notes are on the crystal's structure and ground state.", "A real form can lie above another if it is made at high pressure or temperature. DFT can also misrank two forms, as r²SCAN puts rutile above anatase, and hcp Co above bcc.", "The gap in r²SCAN is typically 20 to 30% too narrow, by our tests."], "caution": "Some of these results are doubtful; see the notes after them.", "values": {"surface_energy_J_per_m2": 2.13, "ionisation_energy_eV": 8.74, "electron_affinity_eV": 2.38, "ionisation_energy_hse06_eV": 9.64, "electron_affinity_hse06_eV": 2.07, "gap_at_face_eV": 2.5, "filled_surface_states_above_valence_top_eV": 2.34, "empty_surface_states_below_conduction_bottom_eV": 1.51, "tensile_surface_stress_averaged_over_directions_N_per_m": 6.6, "outer_atoms_move_out_from_slab_middle_A": {"O": -0.09}}, "measured": ["Measured on SiO2 (phase not stated): electron affinity 0.9 eV.", "Measured on SiO2 (amorphous): ionisation energy 9.4 eV.", "Measured on SiO2 (amorphous): mean surface energy 0.26 J/m² (siloxane (Si-O-Si) surface).", "Measured on SiO2 (amorphous): mean surface energy 0.259 J/m² (296 K, surface enthalpy, dried precipitated silica gel, heat of solution calorimetry).", "Measured on SiO2 (phase not stated): mean surface energy 0.3 J/m²."], "structure": {"cell": {"a": 7.527, "c": 8.645}, "sites": [["Si", "4a", 0.085, 0.085, 0], ["Si", "8b", 0.1194, 0.6749, 0.999], ["O", "8b", 0.0576, 0.3753, 0.404], ["O", "8b", 0.1191, 0.8836, 0.4521], ["O", "8b", 0.1359, 0.2057, 0.1469]], "relaxed_in": "r²SCAN", "starting_structure": "a measured one from the Crystallography Open Database", "slab": {"atoms": 108, "thickness_A": 22.6, "surface_cell": {"a": 7.53, "b": 8.65, "gamma": 90.0}}}, "ground_state": {"method": "r²SCAN", "program": "dft", "energy_above_hull_meV_per_atom": 11, "magnetic_order": "none"}, "notes_on_the_results": {"notes": ["Relaxing forms new Si–O bonds of 1.74 Å in place of severed ones.", "It moves O atoms by up to 1.9 Å, so the values are of a face that has rearranged, and may no longer end as it was cut.", "The surface energy isn't converged with thickness: a thinner slab gives 2.53 J/m².", "Those states suggest that broken Si–O bonds are left dangling, and a face that rebonds can have a far lower energy and other band edges.", "The gap at the face isn't converged with thickness: a thinner slab's is at most 1.61 eV.", "The gap is wider than any in our tests, so the band edges may be off by more than in those.", "The surface stress isn't converged with thickness: a thinner slab gives 1.3 N/m.", "Another cut of this face, which the learned potential puts about as low or lower, wasn't calculated to the end or failed a check.", "The remaining notes are on the crystal's structure and ground state.", "The crystal lies 11 meV per atom above another structure of this formula, a measured one (COD 9005017) in space group P3_221."]}, "run_times": {"this_property": ["The learned potential PET-OMat, first guess at the structure, which DFT may not use (36 atoms): 14 s on 4 vCPUs (AMD EPYC).", "The learned potential PET-OMat, screening and relaxations of candidate slabs, 4 runs: from 3.0 min (at most 128 atoms, 1 face) to 20 min (at most 200 atoms, 7 faces) on 16 vCPUs (AMD EPYC), summing to 37 min.", "r²SCAN relaxation in a fixed cell, 8 runs (cell with vacuum): from 4.5 min (72 atoms, 6 k-points, 8 steps) to 25 min (72 atoms, 6 k-points, 30 steps) on 16 vCPUs, summing to 2.1 h.", "r²SCAN single point, 12 runs: from 12 s (72 atoms, 4 k-points, cell with vacuum) to 2.2 min (72 atoms, 16 k-points, cell with vacuum) on 16 vCPUs, summing to 12 min.", "r²SCAN single point, 3 runs (36 atoms): from 15 s (3×3×3 k-mesh) to 28 s (36 k-points) on 4 vCPUs (Intel Xeon), summing to 71 s.", "r²SCAN single point with band energies, 3 runs (108 atoms, cell with vacuum): from 6.9 min (6 k-points, bands at 14 k-points) to 9.3 min (9 k-points, bands at 16 k-points) on 16 vCPUs, summing to 24 min.", "r²SCAN single point with band energies (36 atoms, 3×3×3 k-mesh, bands at 1 k-point): 24 s on 4 vCPUs (Intel Xeon).", "HSE06 single point with band energies (36 atoms, 3×3×3 k-mesh, bands at 2 k-points): 1.7 min on 16 vCPUs (AMD EPYC).", "HSE06 single point, 3 runs (72 atoms, 4 k-points, cell with vacuum): 14 min to 1.9 h each on 16 vCPUs (Intel Xeon), summing to 2.4 h.", "Together these used 92 vCPU-hours.", "These runs were for 5 cuts of its faces together."]}}